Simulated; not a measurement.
{"formula": "FeCo5Al6", "space_group": "Cmmm", "property": "relaxed structure and formation energy", "method": {"name": "r²SCAN", "program": "dft", "known_error": "On magnetic metals in our tests, it missed measured formation enthalpies by 0.08 eV per atom and volumes by 2% on average. Its competing phases and elements may have used one too. Put on one zero, their energies agreed within 0.13 meV per atom in nine of ten, but about one magnetic run in fifty ended in another state."}, "notes": ["A learned potential took the relaxation's first steps, and DFT finished it. No distortion of lower symmetry was looked for, except any that an order of spins or orbitals brings, so the crystal may be unstable against one.", "The hull is built from a list of measured and predicted phases of these elements, in the same method. Most of those were relaxed by a learned potential and then loosely by DFT, which in a few left the potential's cell as it was.", "In our tests the cohesive energies of 22 transition metals missed by 0.4 eV per atom on average, and a compound carries its elements' errors in proportion.", "The states at the Fermi level are averaged over about 0.1 eV.", "A label such as Co1 counts that element's sites, in the structure's order.", "The formation energy is relative to ferromagnetic bcc Fe, ferromagnetic fcc Co (lower in r²SCAN than its usual form) and fcc Al.", "Our list of phases has no other structure of this formula, so none was compared.", "r²SCAN puts the magnetic metals Cr, Fe and Co too low in energy beside many of their compounds, so one that has been made can seem unstable, most of all where that element is among its competing phases. In our tests, the formation energies of CoSb, Co₂P, Zr₂Co, HfCo₂, FeGe, FeSi and Cr₃Si lay about 0.1 to 0.2 eV per atom above measured ones, but those of Pt's alloys with Cr or Fe (CrPt₃, FePt, FePt₃ and Fe₃Pt) lay about as far below."], "caution": "Some of these results are doubtful; see the notes after them.", "structure": {"cell": {"a": 3.995, "b": 11.985, "c": 5.653}, "sites": [["Fe", "2a", 0, 0, 0], ["Co", "2d", 0, 0, 0.5], ["Co", "4i", 0, 0.3319, 0], ["Co", "4j", 0, 0.3323, 0.5], ["Al", "4l", 0, 0.5, 0.2474], ["Al", "8n", 0, 0.1656, 0.2482]], "relaxed_in": "r²SCAN", "before_relaxation": {"source": "a calculated one from the Alexandria database", "space_group": "Cmmm", "cell": {"a": 4.035, "b": 12.105, "c": 5.7}, "sites": [["Fe", "2a", 0, 0, 0], ["Co", "2d", 0, 0, 0.5], ["Co", "4i", 0, 0.3321, 0], ["Co", "4j", 0, 0.3323, 0.5], ["Al", "4l", 0, 0.5, 0.248], ["Al", "8n", 0, 0.1657, 0.2485]]}}, "values": {"formation_energy_eV_per_atom": -0.479, "energy_above_hull_meV_per_atom": 9, "cohesive_energy_eV_per_atom": 4.63, "band_gap_eV": 0.0, "states_at_fermi_level_per_eV_per_atom": 0.18, "unenhanced_sommerfeld_coefficient_mJ_per_K2_per_mol_of_atoms": 0.44, "density_g_per_cm3": 6.29, "volume_Å3_per_atom": 11.28, "magnetic_order": "ferrimagnetic", "kind_of_order_is_decided_in_this_method": false, "net_moment_μB_per_formula_unit": 0.13, "dimensions_of_bonding": 3, "is_polar": false, "nearest_neighbours_Å": {"Fe–Al": 2.43, "Co–Al": 2.44}, "neighbours": {"Fe": "8 Al (4 at 2.43 and 4 at 2.44 Å) and 6 Co (2 at 2.83 and 4 at 2.84 Å)", "Co1": "8 Al (4 at 2.44 and 4 at 2.46 Å), 2 Fe at 2.83 Å and 4 Co at 2.83 Å", "Co2": "8 Al (6 at 2.44 and 2 at 2.45 Å), 4 Co (2 at 2.80 and 2 at 2.83 Å) and 2 Fe at 2.84 Å", "Co3": "8 Al (6 at 2.45 and 2 at 2.47 Å) and 6 Co (2 at 2.81 and 4 at 2.83 Å)", "Al1": "2 Fe at 2.44 Å, 6 Co (2 at 2.45, 2 at 2.46 and 2 at 2.47 Å) and 6 Al (1 at 2.80, 4 at 2.82 and 1 at 2.86 Å)", "Al2": "1 Fe at 2.43 Å, 7 Co (4 at 2.44 and 3 at 2.45 Å) and 6 Al at 2.81 to 2.85 Å"}, "shortest_distances_of_other_pairs_Å": {"Fe–Fe": 3.99}, "lowest_mixture_of_other_formulas": [{"formula": "CoAl", "space_group": "Pm-3m", "share_of_atoms": 0.833, "formation_energy_eV_per_atom": -0.537, "structure_is_from": "the Materials Project"}, {"formula": "Fe3Al4", "space_group": "C2/m", "share_of_atoms": 0.117, "formation_energy_eV_per_atom": -0.251, "structure_is_by_analogy": true}, {"formula": "Fe2Al", "space_group": "P-3m1", "share_of_atoms": 0.05, "formation_energy_eV_per_atom": -0.227, "structure_is_from": "Alexandria"}], "energy_above_that_mixture_meV_per_atom": 9}, "notes_on_the_results": {"notes": ["The relaxed crystal is itself among the listed phases, one from Alexandria.", "The magnetic order is undecided, since the lowest states are too close to rank with confidence. DFT often gives a metal weak moments that the real one lacks, so this one's may not be real."]}, "run_times": {"relaxation_and_ground_state": ["The learned potential PET-OMat, first guess at the structure, which DFT may not use (12 atoms): 13 s on 4 vCPUs (AMD EPYC).", "r²SCAN single point, 8 runs (12 atoms): from 12 s (320 k-points, light settings) to 42 s (320 k-points, spin-polarised, light settings) on 4 vCPUs (AMD EPYC), summing to 3.2 min.", "r²SCAN single point, 9 runs (spin-polarised): from 7 s (12 atoms, 320 k-points, light settings) to 64 s (12 atoms, 648 k-points) on 16 vCPUs, summing to 3.1 min.", "r²SCAN relaxation, 7 runs (12 atoms, 270 k-points): from 18 s (6 steps) to 29 s (spin-polarised, 10 steps) on 16 vCPUs, summing to 2.8 min.", "r²SCAN single point (12 atoms, 320 k-points, spin-polarised, light settings): 89 s on 16 vCPUs (AMD EPYC).", "r²SCAN single point with band energies (12 atoms, 648 k-points, bands at 261 k-points, spin-polarised): 24 s on 16 vCPUs (AMD EPYC).", "Together these used 2.3 vCPU-hours."]}}